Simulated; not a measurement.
{"formula": "La3Ni2Rh6Pt", "space_group": "R-3m", "property": "Bader charges", "method": {"name": "r²SCAN, with Bader's analysis of the density", "program": "our DFT code", "known_error": "In our tests on over 100 crystals, our DFT code's and VASP's mean charges of an element differed by 0.01 e in the median, and by about 0.3 e at most, in perchlorates, where our DFT code's match a calculation with all the electrons."}, "notes": ["Sites are numbered by element in the order of the structure's list, and are given only where an element's atoms differ by 0.05 e or more.", "A Bader charge is not an oxidation state: in a salt it's usually smaller, and in an alloy it also counts how the atoms share the space.", "Our own script averages the atoms' charges, and gives any maximum of the density on a bond between two like atoms of a non-metal or metalloid to those atoms.", "Electrons between the atoms, as in an electride, count as an atom's unless the density has a maximum there.", "The values leave out spin–orbit coupling."], "structure": {"cell": {"a": 5.333, "c": 25.625}, "sites": [["La", "3a", 0, 0, 0], ["La", "6c", 0, 0, 0.1375], ["Ni", "6c", 0, 0, 0.3331], ["Rh", "18h", 0.1658, 0.8342, 0.2556], ["Pt", "3b", 0, 0, 0.5]], "relaxed_in": "r²SCAN", "starting_structure": "a calculated one from the Open Quantum Materials Database"}, "values": {"mean_charges_e": {"La": 1.48, "Ni": -0.06, "Rh": -0.56, "Pt": -0.98}, "charges_of_unlike_sites_e": {"La1": 1.56, "La2": 1.44}, "mean_basin_volumes_Å3": {"La": 19.6, "Ni": 12.4, "Rh": 17.7, "Pt": 20.7}}, "ground_state": {"method": "r²SCAN", "program": "our DFT code", "energy_above_hull_meV_per_atom": 0, "magnetic_order": "none"}, "run_times": {"this_property": ["Our DFT code, r²SCAN single point with Bader charges (12 atoms, 500 k-points): 43 s on 4 vCPUs (AMD EPYC)."]}}